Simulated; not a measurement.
{"formula": "SmCr2B6", "space_group": "Immm", "property": "plasma frequency and Fermi velocity", "method": {"name": "r²SCAN", "program": "Our DFT code and BoltzTraP2 26.3.1", "known_error": "In our tests on 28 metals, its plasma frequencies missed the measured ones by 13% in the median and were mostly too high, most of all in the magnets Fe and FeSn, at 1.7 and 2.6 times the measured."}, "notes": ["BoltzTraP2 interpolated the bands from 999 irreducible k-points. The sums over the Fermi surface are at 300 K, without spin–orbit coupling. The plasma frequency is Drude's, unscreened. All electrons are taken to have one mean free path λ, which isn't calculated. Correlations that make electrons heavier are left out.", "These are the figures of the magnetic order that is given, and can change much with that order.", "The remaining notes are on the crystal's structure and ground state.", "Sm is calculated as trivalent, with its 4f electrons held in the core, so their moment and levels are left out. Its PAW file is pslibrary's, regenerated with an added f projector that was set by agreement with VASP.", "r²SCAN puts the magnetic metals Cr, Fe and Co too low in energy beside many of their compounds, so one that has been made can seem unstable, most of all where that element is among its competing phases.", "r²SCAN can give a metal moments that are too large, or that the real one lacks, and can choose the wrong order."], "structure": {"cell": {"a": 3.101, "b": 6.564, "c": 8.288}, "sites": [["Sm", "2a", 0, 0, 0], ["Cr", "4j", 0.5, 0, 0.3454], ["B", "4h", 0, 0.14, 0.5], ["B", "8l", 0, 0.2357, 0.3029]], "relaxed_in": "r²SCAN", "starting_structure": "a calculated one from the Materials Project"}, "values": {"plasma_frequency_eV": 2.97, "rms_fermi_velocity_1e5_m_per_s": 3.09, "resistivity_times_mean_free_path_1e-16_ohm_m2": 18.7, "lowest_plasma_frequency_eV": 2.64, "highest_plasma_frequency_eV": 3.43, "resistivity_times_mean_free_path_along_best_axis_1e-16_ohm_m2": 14.5, "resistivity_times_mean_free_path_along_worst_axis_1e-16_ohm_m2": 22.3}, "ground_state": {"method": "r²SCAN", "program": "our DFT code", "energy_above_hull_meV_per_atom": 13, "magnetic_order_without_4f_moments": "antiferromagnetic"}, "notes_on_the_results": {"notes": ["The plasma frequency is 3.43 eV along c, 2.79 along b and 2.64 along a, with a root mean square of 2.97. On their own k-mesh, these sums have 0.33 states per eV and atom at the Fermi level.", "The resistivity times λ is 14.5 × 10⁻¹⁶ Ω m² along c, 21.3 along b and 22.3 along a, with a harmonic mean of 18.7."]}, "run_times": {"this_property": ["Our DFT code, r²SCAN single point with band energies, 6 runs (18 atoms, 504 k-points, spin-polarised): from 35 s (bands at 144 k-points) to 51 s (bands at 499 k-points) on 16 vCPUs (AMD EPYC), summing to 4.1 min.", "BoltzTraP2, band interpolation and Boltzmann transport, 3 runs (18 atoms, 12 bands): from 5 s (144 irreducible k-points) to 7 s (999 irreducible k-points) on 4 vCPUs (Intel Xeon), summing to 17 s.", "Together these used 67 vCPU-minutes."]}}